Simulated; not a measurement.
{"formula": "La4AgN2", "space_group": "Cmcm", "property": "electric field gradients and quadrupole couplings", "method": {"name": "r²SCAN", "program": "dft", "known_error": "In our tests on 74 crystals, none a known magnet or with a U, 83 quadrupole couplings lay typically 10% from the measured ones, but small ones can be far off, and in four salts with nearly degenerate d orbitals Fe's Mössbauer splittings were mostly 1.6 to 3 times too large."}, "notes": ["The gradients are for atoms at rest. Vzz is the tensor's principal value of largest size. A coupling is the size of eQVzz/h, for the isotope's tabulated quadrupole moment Q (Stone, IAEA, INDC(NDS)-0833, 2021). A site's number counts its element's sites in the structure's order.", "At La1, La2, La3 and Ag, a coarser mesh of k-points may change the gradient by up to a quarter, or by 0.04 × 10²¹ V/m² where it is small.", "The gradients are those of the magnetic state, whose order, uneven filling of the orbitals or slight distortion can give a site a gradient or an asymmetry that the structure's symmetry forbids. Where it makes a site's atoms differ, the largest is given. An NQR line leaves out the hyperfine field of that order, which would split it.", "The remaining notes are on the crystal's structure and ground state.", "r²SCAN can give a metal moments that are too large, or that the real one lacks, and can choose the wrong order."], "caution": "Some of these results are doubtful; see the notes after them.", "structure": {"cell": {"a": 3.762, "b": 12.811, "c": 14.029}, "sites": [["La", "4a", 0, 0, 0], ["La", "4c", 0, 0.4267, 0.25], ["La", "8f", 0, 0.2592, 0.6058], ["Ag", "4c", 0, 0.1127, 0.25], ["N", "8f", 0, 0.3592, 0.0482]], "relaxed_in": "r²SCAN", "starting_structure": "a calculated one from the Alexandria database"}, "values": {"sites": {"La1": {"Vzz_1e21_V_per_m2": 17.7, "asymmetry": 0.1, "isotope": "139La", "quadrupole_coupling_size_MHz": 88.1, "highest_NQR_line_MHz": 18.9}, "La2": {"Vzz_1e21_V_per_m2": -12.2, "asymmetry": 0.53, "isotope": "139La", "quadrupole_coupling_size_MHz": 60.9, "highest_NQR_line_MHz": 12.7}, "La3": {"Vzz_1e21_V_per_m2": -6.81, "asymmetry": 0.99, "isotope": "139La", "quadrupole_coupling_size_MHz": 33.9, "highest_NQR_line_MHz": 6.5}, "Ag": {"Vzz_1e21_V_per_m2": 12.0, "asymmetry": 0.4}, "N": {"Vzz_1e21_V_per_m2": 1.37, "asymmetry": 0.22, "Vzz_axis": "at 12° to its shortest bond (to La)", "isotope": "14N", "quadrupole_coupling_size_MHz": 0.678, "highest_NQR_line_MHz": 0.545}}}, "ground_state": {"method": "r²SCAN", "program": "dft", "energy_above_hull_meV_per_atom": 94, "magnetic_order": "ferromagnetic", "kind_of_order_is_decided_in_this_method": false}, "notes_on_the_results": {"notes": ["By Löwdin's projections, N's p orbital along the axis of Vzz holds 1.34 electrons, and the two across it 1.38 each on average. These counts move charge from anions to cations, so they compare only between sites with like neighbours, and to about 0.03 electron. In our tests an imbalance of under 0.2 electron followed the gradient poorly.", "Where the asymmetry is near 1, Vzz's sign and axis say little.", "The remaining notes are on the crystal's structure and ground state.", "The magnetic order is undecided, since a rougher run with opposed spins, which are slight within the atomic spheres, ended near or below parallel spins and wasn't followed up."]}, "run_times": {"this_property": ["r²SCAN single point with electric field gradients, 2 runs (14 atoms, spin-polarised): 54 s (324 k-points) and 1.7 min (640 k-points) on 16 vCPUs (Intel Xeon).", "r²SCAN single point (14 atoms, 320 k-points, spin-polarised): 2.8 min on 16 vCPUs (Intel Xeon).", "Together these used 85 vCPU-minutes."]}}